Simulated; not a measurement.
{"formula": "Rb2Zn3(SeO3)4", "space_group": "P2_1/c", "property": "the gap and the moments in a hybrid functional", "method": {"name": "a hybrid functional, starting from the crystal as relaxed in r²SCAN", "program": "dft", "settings": {"hybrid": "r2SCAN0"}, "run_in": "r²SCAN0", "as_run": ["The DFT code calculated the crystal as relaxed in r²SCAN, with no atom moved, in r²SCAN0, which has 25% exact exchange at every range, with the rest of exchange and correlation from r²SCAN."], "in_general": "Bands and any moments are made self-consistent in the hybrid from the ground state's magnetic order, with atoms held and without spin–orbit coupling. The less a crystal screens, the more exact exchange it needs. In our tests against 125 nonmagnetic solids' measured gaps, HSE06 was mostly nearer where PBE0 gave under 5 eV, which averaged 0.5 too wide. PBE0 was nearer above. Beyond 6.5 eV both fell short. The DFT code gives the levels and the moments, and our own scripts find the band edges among them."}, "notes": ["The DFT code calculated the crystal as relaxed in r²SCAN, with no atom moved, in r²SCAN0, which has 25% exact exchange at every range, with the rest of exchange and correlation from r²SCAN."], "structure": {"cell": {"a": 14.11, "b": 7.082, "c": 14.855, "beta": 94.82}, "sites": [["Rb", "4e", 0.0032, 0.1271, 0.3352], ["Rb", "4e", 0.4953, 0.6605, 0.1717], ["Zn", "4e", 0.1043, 0.1572, 0.0776], ["Zn", "4e", 0.2591, 0.1081, 0.7727], ["Zn", "4e", 0.3864, 0.118, 0.0799], ["Se", "4e", 0.1193, 0.6083, 0.404], ["Se", "4e", 0.2457, 0.5569, 0.7257], ["Se", "4e", 0.255, 0.0119, 0.5581], ["Se", "4e", 0.3841, 0.6705, 0.4064], ["O", "4e", 0.016, 0.7222, 0.3705], ["O", "4e", 0.0781, 0.0909, 0.9501], ["O", "4e", 0.1432, 0.0788, 0.5779], ["O", "4e", 0.1464, 0.532, 0.3008], ["O", "4e", 0.1752, 0.5602, 0.6268], ["O", "4e", 0.2057, 0.1396, 0.2767], ["O", "4e", 0.3005, 0.2109, 0.5146], ["O", "4e", 0.3104, 0.4956, 0.1647], ["O", "4e", 0.3547, 0.0142, 0.1972], ["O", "4e", 0.3715, 0.0458, 0.8566], ["O", "4e", 0.4067, 0.6196, 0.5176], ["O", "4e", 0.4927, 0.7427, 0.3773]], "relaxed_in": "r²SCAN", "starting_structure": "a measured one from the Crystallography Open Database"}, "values": {"band_gap_by_r²SCAN0_in_eV": 6.63}, "notes_on_the_results": {"notes": ["Band gap (r²SCAN0): 6.63 eV, indirect, from Γ to a point near k = (0.44, 0.32, 0.04). The least direct gap is 6.68 eV, at a point near k = (0.16, 0, −0.04). r²SCAN's own gap is 4.60 eV, and its least direct gap is 4.62 eV. Here k is in the reciprocal axes of the conventional cell."]}, "run_times": {"this_calculation": ["r²SCAN0 single point with band energies (84 atoms, 4 k-points, bands at 3 k-points): 2.5 min on 32 vCPUs (AMD EPYC)."]}}